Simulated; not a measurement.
{"subject": "Diffusion of one Au adatom on Ti(0001) under 1.5% of biaxial compression", "series": ["Adatoms on Ti(0001) under 1.5% of biaxial compression, in which the adatom changes", "Au adatoms on Ti(0001), under strain, in which the biaxial strain changes"], "substrate": "The cell has Ti₆₄ and one adatom, in 11.43 × 11.43 Å at 60°, and is 22.2 Å high. It was cut from the hcp crystal (a = 2.901 Å in PBEsol, and r²SCAN+rVV10's c/a of 1.580), with close-packed rows along x, and its lowest 32 atoms are held. In PBEsol the slab's moments of over 0.3 μB are all parallel. The clean slab was relaxed in each semilocal method, also from one random shake, which found nothing lower by over 0.02 eV. No other reconstruction was tried, whatever the real face does.", "method": {"PBEsol": "Plane-wave PAW in the DFT code, with a cutoff of 420 eV (the middle of a smooth one), 3 × 3 k-points centred on Γ, Gaussian smearing of 0.15 eV extrapolated to zero, and a dipole correction. Spin is collinear, with a free moment. Each site and saddle is converged to 0.03 eV/Å on DFT's own forces, and each saddle's DFT curvature along its path is negative or nearly zero, unless a doubt says otherwise. Forces had an SCF tolerance of 1e-6 eV an atom, which is looser than the default. Each energy had the default, and the program's search for lower electronic states. In a magnetic slab that search keeps the order of the slab's moments.", "r²SCAN+rVV10": "Converged in the same way at its own lattice constant (+0.9%), with a cutoff of 450 eV. Its points began at PBEsol's, and it had no search of its own for other sites or paths.", "RPBE": "Converged in the same way at its own lattice constant (+2.3%), with a cutoff of 420 eV. Its points began at PBEsol's, and it had no search of its own for other sites or paths.", "search": "The learned potential PET-MAD-S v1.6.0 and then PET-OMAD-S v1.0.0, corrected to this case's 10 PBEsol points, proposed the structures. From 6 unlike places it found 2 sites and traced 2 paths between sites, and 1 exchange with one surface atom, of which DFT followed the lowest if it came within about 0.6 eV of the hops. Every energy here is DFT's, but which sites a saddle joins, and the stability of each point in other directions, rest on that corrected potential. An exchange that DFT didn't follow can still end far below the adatom's lowest site.", "left_out": "The energies have no zero-point or thermal part, and no spin–orbit coupling. The cell is neutral, and the surface has no defects but those named."}, "known_errors": ["No measurement on a strained, capped, alloyed or partly covered metal was compared. Against 87 measured barriers on flat faces, mostly of metals, r²SCAN+rVV10's median error is 26% (0.08 eV), more often too high than too low, which misses our mark of 20%. Between cases that share an adatom or a substrate and differ by over 0.1 eV, it has the right order in 169 of 186 pairs, with a mean error of 47% of the mean difference. The measurements have errors too, and those of different laboratories sometimes differ severalfold. On the 67 that all three have, the median errors are 25% in r²SCAN+rVV10, 26% in PBEsol and 19% in RPBE.", "Against 26 measured adsorption energies of metal atoms, nearly all on metals, r²SCAN+rVV10's median error is 26% (0.53 eV; always guessing the measured median gives 15%), and it binds too strongly in 21. That misses our mark of 10%.", "A harder search from other starts, begun on another potential, was made for 24 random cases of this sort. It changed none of 31 barriers by over 0.03 eV, and 2 more had a value in only one of the searches. Rearranged structures are only met by chance, and it met one over 0.1 eV below the usual search's lowest in 1 of those cases. In one its lowest site was 1.6 eV (20%) higher.", "In 15 random cases on flat metals, two more layers with a finer k-mesh and more vacuum changed barriers by a mean of 0.01 eV (2% of their mean size) and at most 0.03 eV, and adsorption energies by a mean of 0.04 eV (1% or less of their mean size) and at most 0.14 eV. In 1 case the larger cell gave no barrier. In one more the two cells' lowest sites were unlike structures, 2.8 eV apart.", "In 11 random cases on flat metals, a wider cell changed barriers by a mean of 0.01 eV (3% of their mean size) and at most 0.07 eV, and adsorption energies by a mean of 0.04 eV (1% of their mean size) and at most 0.11 eV. In one more the two cells' lowest sites were unlike structures, 1.1 eV apart."], "meanings": "An adsorption energy is from the clean slab and the free atom, and is negative where the atom binds. A barrier for hopping is the highest saddle on the lowest route that was found from the adatom's lowest site to a copy of it, less that site's energy. A structure counts as rearranged, and not as a site, if an atom of the slab has left its place, or if the adatom lies over 2 Å below where it would touch the slab from above (by covalent radii).", "doubts": ["Some of these results are doubtful; see the notes after them."], "energies_eV": {"barrier for hopping, in the easiest direction": {"PBEsol": 0.1, "r²SCAN+rVV10": 0.075, "RPBE": 0.084}, "adsorption energy": {"PBEsol": -4.708, "r²SCAN+rVV10": -4.431, "RPBE": -3.645}}, "agreement_between_methods": ["The barrier for hopping spans 0.025 eV among these 3 methods, or 29% of their mean size.", "The adsorption energy spans 1.063 eV among these 3 methods, or 25% of their mean size.", "They agree on the sign of each energy that more than one of them gives."], "rates_per_second": {"about": "At 25, 100, 250 and 400 °C, for crossing one copy of that saddle from the site that its barrier counts from, by transition-state theory with no tunnelling or recrossing. Every method takes PBEsol's prefactors, which treat the adatom alone, on a held slab, as a quantum harmonic oscillator. The prefactors haven't been checked against measurements, and an error of 0.1 eV in a barrier changes a rate 49-fold at 25 °C and 5.6-fold at 400 °C.", "hopping, in the easiest direction": {"prefactor": "1.6e12, 1.6e12, 1.6e12, 1.6e12 (from vibrations of 1.6, 1.6 and 3.4 THz at the site, and 1.6 and 3.4 THz across the saddle)", "note": "The barrier is under 3 kT from 25 °C in r²SCAN+rVV10, and from 100 °C in RPBE, and from 250 °C in PBEsol. The motion is then no longer by separate hops, and the rate is only a scale.", "PBEsol": "3.3e10, 7.1e10, 1.7e11, 2.9e11", "r²SCAN+rVV10": "8.7e10, 1.6e11, 3.0e11, 4.4e11", "RPBE": "6.1e10, 1.2e11, 2.5e11, 3.8e11", "fastest_over_slowest": "2.6, 2.2, 1.7, 1.5"}}, "routes_in_PBEsol": {"barrier for hopping, in the easiest direction": "Routes of this height span the whole plane. On the corrected potential one of them has 1 move, of 2.9 Å, and advances by (2.9, 0.0) Å."}, "sites_and_saddles_in_PBEsol": {"lowest site": {"place": "an fcc hollow (above no atom of the second layer)", "nearest_neighbours_A": "3 Ti at 2.60", "height_over_the_clean_slab's_outermost_atom_A": 1.9, "most_displaced_atom_of_the_slab": "Ti, by 0.11 Å", "adatom's_Hirshfeld_moment_muB_along_the_top_layer's": 0.02, "change_in_the_work_function_eV": -0.07, "atoms_around_the_adatom_A": "Au 0.00 0.00 0.00; Ti -1.49 0.86 -1.95; Ti 1.49 0.86 -1.95; Ti 0.00 -1.72 -1.94; Ti 0.00 3.28 -1.81; Ti -2.84 -1.64 -1.81; Ti 2.84 -1.64 -1.81"}, "saddle of the hop": {"energy_over_the_lowest_site_eV": 0.1, "place": "an hcp hollow (above an atom of the second layer)", "nearest_neighbours_A": "2 Ti at 2.60, 1 Ti at 2.64", "height_over_the_clean_slab's_outermost_atom_A": 1.94, "most_displaced_atom_of_the_slab": "Ti, by 0.10 Å", "adatom's_Hirshfeld_moment_muB_along_the_top_layer's": 0.01, "change_in_the_work_function_eV": -0.06, "adatom's_rough_share_of_the_motion_along_the_path": 0.61, "atoms_around_the_adatom_A": "Au 0.00 0.00 0.00; Ti 1.37 -0.94 -2.00; Ti -0.13 1.65 -2.00; Ti -1.56 -0.90 -1.93; Ti 2.73 1.58 -1.86; Ti -0.11 -3.38 -1.89; Ti -2.98 1.59 -1.89; Ti -0.12 -0.07 -4.13"}}, "clean_surface": {"work_function_eV": {"PBEsol": 4.54, "r²SCAN+rVV10": 4.06, "RPBE": 4.06}, "top_layer's_d_band_centre_from_the_Fermi_level_eV": {"PBEsol": {"Ti": 1.08}}, "largest_Hirshfeld_moment_of_an_atom_muB": {"PBEsol": 0.66, "r²SCAN+rVV10": 1.59, "RPBE": 1.11}}, "free_atom": {"moment_muB": {"PBEsol": 1.0, "r²SCAN+rVV10": 1.0, "RPBE": 1.0}}, "notes_on_the_results": {"doubts": ["For the lowest site, saddle of the hop and clean slab, the program warned in PBEsol that it couldn't confirm the electronic state as the lowest."]}, "run_times": ["r²SCAN+rVV10 relaxation of a bulk metal in the DFT code (2 atoms): 12 s on 8 vCPUs (AMD EPYC).", "r²SCAN+rVV10 relaxation of a clean slab (64 atoms): 1,261 s on 16 vCPUs (AMD EPYC).", "PBEsol relaxation of a bulk metal in the DFT code (2 atoms): 9 s on 8 vCPUs (AMD EPYC).", "PBEsol relaxation of a clean slab, 2 runs (64 atoms): 81 to 819 s each on 16 vCPUs (AMD EPYC, Intel Xeon).", "search for sites and paths on the learned potential PET-MAD-S v1.6.0 (65 atoms): 217 s on 8 vCPUs (Intel Xeon).", "PBEsol single points that steer the search in the DFT code, 3 runs (65 atoms): 12 to 17 s each on one H100.", "search for sites and paths on the learned potential PET-OMAD-S v1.0.0, corrected to the DFT points so far, 3 runs (65 atoms): 84 to 104 s each on 8 vCPUs (AMD EPYC, Intel Xeon).", "PBEsol points that settle a minimum, and its search for lower states, in the DFT code (65 atoms): 46 s on one H100.", "PBEsol points that settle a saddle, and its search for lower states, in the DFT code (65 atoms): 48 s on one H100.", "PBEsol single point of a clean slab, with the search for lower states, in the DFT code (64 atoms): 470 s on 16 vCPUs (AMD EPYC).", "PBEsol states of a free atom in the DFT code (1 atoms): 10 s on 8 vCPUs (AMD EPYC).", "PBEsol single points for the adatom's vibrations in the DFT code, 2 runs (65 atoms): 29 to 47 s each on one H100.", "r²SCAN+rVV10 single point of a clean slab, with the search for lower states, in the DFT code (64 atoms): 1,100 s on 16 vCPUs (AMD EPYC 9755).", "r²SCAN+rVV10 states of a free atom in the DFT code (1 atoms): 21 s on 8 vCPUs (AMD EPYC).", "r²SCAN+rVV10 points that settle a minimum, and its search for lower states, in the DFT code (65 atoms): 61 s on one H100.", "r²SCAN+rVV10 points that settle a saddle, and its search for lower states, in the DFT code (65 atoms): 71 s on one H100.", "RPBE relaxation of a bulk metal in the DFT code (2 atoms): 9 s on 8 vCPUs (AMD EPYC).", "RPBE relaxation of a clean slab, 2 runs (64 atoms): 89 to 348 s each on 16 vCPUs (AMD EPYC, Intel Xeon).", "RPBE single point of a clean slab, with the search for lower states, in the DFT code (64 atoms): 494 s on 16 vCPUs (Intel Xeon).", "RPBE states of a free atom in the DFT code (1 atoms): 9 s on 8 vCPUs (AMD EPYC).", "RPBE points that settle a minimum, and its search for lower states, in the DFT code (65 atoms): 53 s on one H100.", "RPBE points that settle a saddle, and its search for lower states, in the DFT code (65 atoms): 64 s on one H100."]}